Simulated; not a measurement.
{"formula": "K2PtTe2", "space_group": "Immm", "property": "Bader charges", "method": {"name": "r²SCAN+rVV10, with Bader's analysis of the density", "program": "our DFT code", "known_error": "In our tests on over 100 crystals, our DFT code's and VASP's mean charges of an element differed by 0.01 e in the median, and by about 0.3 e at most, in perchlorates, where our DFT code's match a calculation with all the electrons."}, "notes": ["A Bader charge is not an oxidation state: in a salt it's usually smaller, and in an alloy it also counts how the atoms share the space.", "Our own script averages the atoms' charges, and gives any maximum of the density on a bond between two like atoms of a non-metal or metalloid to those atoms.", "The values leave out spin–orbit coupling.", "The remaining notes are on the crystal's structure and ground state.", "A crystal with this formula and space group has been made, but this one began from another, predicted structure, and needn't have the same arrangement of atoms.", "Without spin–orbit coupling, a narrow gap in r²SCAN+rVV10 of a compound of Sb, Te, Hg or Tl can be too wide as well as too narrow."], "structure": {"cell": {"a": 4.039, "b": 5.704, "c": 14.586}, "sites": [["K", "4i", 0, 0, 0.3615], ["Pt", "2b", 0, 0.5, 0.5], ["Te", "4i", 0, 0, 0.1179]], "relaxed_in": "r²SCAN+rVV10", "starting_structure": "a calculated one from the Alexandria database"}, "values": {"mean_charges_e": {"K": 0.78, "Pt": -0.55, "Te": -0.51}, "mean_basin_volumes_Å3": {"K": 23.3, "Pt": 28.9, "Te": 46.0}}, "ground_state": {"method": "r²SCAN+rVV10", "program": "our DFT code", "energy_above_hull_meV_per_atom": 24, "magnetic_order": "none"}, "notes_on_the_results": {"notes": ["The remaining notes are on the crystal's structure and ground state.", "The crystal lies 24 meV per atom above another structure of this formula, one from the Materials Project in space group Immm too but with its atoms arranged differently."]}, "run_times": {"this_property": ["Our DFT code, r²SCAN+rVV10 single point with Bader charges (5 atoms, 240 k-points): 19 s on 4 vCPUs (Intel Xeon)."]}}